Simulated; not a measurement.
{"series": "added X (8.4 per nm², or 3/4 for each (1×1) cell of the unreconstructed face), on bare Cu(110)", "what_changes": "the halogen X", "about": "These values are gathered from the members' own records, and the series may have further members that aren't given here. A pair of members is compared in the methods that have both. The methods disagree on it if two put it in opposite orders, each by more than any stated margin, and it's otherwise too close to tell if one is within that margin. Signs are counted likewise. A percentage is null where the mean size is within the margin. Agreement between methods doesn't show that they're right.", "quantities": [{"quantity": "the mean energy of 1/2 X₂(g) → X(surface), in eV", "methods_and_checks": ["r²SCAN+rVV10, on the lowest structures that a search on learned potentials and DFT's relaxations found. A mean or a change counts from the starting surface. RPBE and rev-vdW-DF2 are single points on the r²SCAN+rVV10 structures and lattice, and of those only rev-vdW-DF2 has dispersion. The cell keeps the untreated lattice, so a modified layer can be strained. Energies have no zero-point, thermal or spin–orbit terms, and none is a barrier. Against measurements, r²SCAN+rVV10 overbound atoms on metals by a mean 12% of their bonds (28% for halogens), where RPBE erred by 5%, and its shifts of levels were off by 38%. Both missed our marks."], "members": [{"member": "F", "note": "The added atoms lie on the surface, and break none of its back bonds.", "r²SCAN+rVV10": -3.26, "RPBE": -2.6, "rev-vdW-DF2": -2.91}, {"member": "Cl", "note": "The added atoms lie on the surface, and break none of its back bonds.", "r²SCAN+rVV10": -2.33, "RPBE": -1.48, "rev-vdW-DF2": -1.98}, {"member": "Br", "note": "The added atoms lie on the surface, and break none of its back bonds.", "r²SCAN+rVV10": -2.11, "RPBE": -1.18, "rev-vdW-DF2": -1.77}, {"member": "I", "note": "Back bonds broken in the cell: 10. Added atoms that lie beneath a neighbour: 1. Atoms other than H, N, O, S and halogens that lie over 1.2 Å from the starting places that they best match: 2 Cu (up to 4.6 Å). New bonds among the surface's own atoms: 7 Cu–Cu.", "r²SCAN+rVV10": -1.72, "RPBE": -0.84, "rev-vdW-DF2": -1.45}], "agreement": {"margin": 0.03, "all methods": {"on_each_member's_sign": {"agree": 4, "disagree": 0}, "on_each_pair's_order": {"agree": 6, "disagree": 0}}, "RPBE against r²SCAN+rVV10": {"on_each_member's_sign": {"agree": 4, "disagree": 0}, "on_each_pair's_order": {"agree": 6, "disagree": 0}, "mean_difference": 0.83, "mean_absolute_difference_as_percent_of_the_mean_size": 35.2, "mean_absolute_difference_in_changes_between_members_as_percent_of_their_mean_size": 17.4}, "rev-vdW-DF2 against r²SCAN+rVV10": {"on_each_member's_sign": {"agree": 4, "disagree": 0}, "on_each_pair's_order": {"agree": 6, "disagree": 0}, "mean_difference": 0.327, "mean_absolute_difference_as_percent_of_the_mean_size": 13.9, "mean_absolute_difference_in_changes_between_members_as_percent_of_their_mean_size": 5.2}}}, {"quantity": "the change of the work function, in eV", "methods_and_checks": [{"for": ["F", "Cl", "Br"], "about": "r²SCAN+rVV10, on the lowest structures that a search on learned potentials and DFT's relaxations found. A mean or a change counts from the starting surface. RPBE and rev-vdW-DF2 are single points on the r²SCAN+rVV10 structures and lattice, and of those only rev-vdW-DF2 has dispersion. The cell keeps the untreated lattice, so a modified layer can be strained. Energies have no zero-point, thermal or spin–orbit terms, and none is a barrier. Against measurements, r²SCAN+rVV10 overbound atoms on metals by a mean 12% of their bonds (28% for halogens), where RPBE erred by 5%, and its shifts of levels were off by 38%. Both missed our marks."}, {"for": ["I"], "about": "r²SCAN+rVV10, on the lowest structures that a search on learned potentials and DFT's relaxations found. A mean or a change counts from the starting surface. RPBE and rev-vdW-DF2 are single points on the r²SCAN+rVV10 structures and lattice, and of those only rev-vdW-DF2 has dispersion. The cell keeps the untreated lattice, so a modified layer can be strained. Energies have no zero-point, thermal or spin–orbit terms, and none is a barrier. Against measurements, r²SCAN+rVV10 overbound atoms on metals by a mean 12% of their bonds (28% for halogens), where RPBE erred by 5%, and its shifts of levels were off by 38%. Both missed our marks. A rebuilt layer's shift of levels depends on the structure that its search ended in, which all the methods share. In 76 such layers a second search moved it by a mean 22% (0.24 eV) in r²SCAN+rVV10, and by up to 2 eV, with a change of sign. It moved 78 plain overlayers' shifts by a mean 4%, and seven of those by 0.05 to 0.5 eV."}], "members": [{"member": "F", "r²SCAN+rVV10": 2.56, "RPBE": 2.43, "rev-vdW-DF2": 2.42}, {"member": "Cl", "r²SCAN+rVV10": 1.53, "RPBE": 1.48, "rev-vdW-DF2": 1.37}, {"member": "Br", "r²SCAN+rVV10": 0.77, "RPBE": 0.71, "rev-vdW-DF2": 0.63}, {"member": "I", "r²SCAN+rVV10": 0.66, "RPBE": 0.62, "rev-vdW-DF2": 0.49}], "agreement": {"margin": 0.03, "all methods": {"on_each_member's_sign": {"agree": 4, "disagree": 0}, "on_each_pair's_order": {"agree": 6, "disagree": 0}}, "RPBE against r²SCAN+rVV10": {"on_each_member's_sign": {"agree": 4, "disagree": 0}, "on_each_pair's_order": {"agree": 6, "disagree": 0}, "mean_difference": -0.07, "mean_absolute_difference_as_percent_of_the_mean_size": 5.1, "mean_absolute_difference_in_changes_between_members_as_percent_of_their_mean_size": 4.3}, "rev-vdW-DF2 against r²SCAN+rVV10": {"on_each_member's_sign": {"agree": 4, "disagree": 0}, "on_each_pair's_order": {"agree": 6, "disagree": 0}, "mean_difference": -0.153, "mean_absolute_difference_as_percent_of_the_mean_size": 11.1, "mean_absolute_difference_in_changes_between_members_as_percent_of_their_mean_size": 1.7}}}, {"quantity": "the energy to take off Cu(g), in eV", "methods_and_checks": ["r²SCAN+rVV10. Each value is one local removal from the lowest structure that a search found, with ligands from within 5 Å. What stays behind was only relaxed, so a value is an upper bound, and can jump by several eV between members with the atom that was within reach and how well its hole heals. All the methods share those structures, so their agreement doesn't make such a jump a trend in etching. None has been checked against a measurement. RPBE and rev-vdW-DF2 are single points on the r²SCAN+rVV10 structures and lattice, and of those only rev-vdW-DF2 has dispersion. The cell keeps the untreated lattice, so a modified layer can be strained. Energies have no zero-point, thermal or spin–orbit terms, and none is a barrier."], "members": [{"member": "F", "note": "Bonds cut: 7 Cu–Cu and 2 Cu–F.", "r²SCAN+rVV10": 4.39, "RPBE": 3.18, "rev-vdW-DF2": 3.81}, {"member": "Cl", "note": "Bonds cut: 7 Cu–Cu and 1 Cu–Cl. With the rest in its lowest known form it would be 4.10 eV in r²SCAN+rVV10.", "r²SCAN+rVV10": 4.26, "RPBE": 3.1, "rev-vdW-DF2": 3.69}, {"member": "Br", "note": "Bonds cut: 7 Cu–Cu and 1 Cu–Br.", "r²SCAN+rVV10": 4.21, "RPBE": 2.98, "rev-vdW-DF2": 3.65}, {"member": "I", "note": "Bonds cut: 8 Cu–Cu and 2 Cu–I.", "r²SCAN+rVV10": 4.31, "RPBE": 3.09, "rev-vdW-DF2": 3.76}], "agreement": {"margin": 0.03, "all methods": {"on_each_member's_sign": {"agree": 4, "disagree": 0}, "on_each_pair's_order": {"agree": 5, "disagree": 0, "too_close_to_tell": 1}}, "RPBE against r²SCAN+rVV10": {"on_each_member's_sign": {"agree": 4, "disagree": 0}, "on_each_pair's_order": {"agree": 5, "disagree": 0, "too_close_to_tell": 1}, "mean_difference": -1.2, "mean_absolute_difference_as_percent_of_the_mean_size": 28.1, "mean_absolute_difference_in_changes_between_members_as_percent_of_their_mean_size": 37.3}, "rev-vdW-DF2 against r²SCAN+rVV10": {"on_each_member's_sign": {"agree": 4, "disagree": 0}, "on_each_pair's_order": {"agree": 6, "disagree": 0}, "mean_difference": -0.565, "mean_absolute_difference_as_percent_of_the_mean_size": 13.2, "mean_absolute_difference_in_changes_between_members_as_percent_of_their_mean_size": 16.9}}}, {"quantity": "the energy to take off CuX(g), in eV", "methods_and_checks": ["r²SCAN+rVV10. Each value is one local removal from the lowest structure that a search found, with ligands from within 5 Å. What stays behind was only relaxed, so a value is an upper bound, and can jump by several eV between members with the atom that was within reach and how well its hole heals. All the methods share those structures, so their agreement doesn't make such a jump a trend in etching. None has been checked against a measurement. RPBE and rev-vdW-DF2 are single points on the r²SCAN+rVV10 structures and lattice, and of those only rev-vdW-DF2 has dispersion. The cell keeps the untreated lattice, so a modified layer can be strained. Energies have no zero-point, thermal or spin–orbit terms, and none is a barrier."], "members": [{"member": "F", "note": "Bonds cut: 1 Cu–F and 7 Cu–Cu. It had 1 of its 1 ligand already.", "r²SCAN+rVV10": 4.04, "RPBE": 2.41, "rev-vdW-DF2": 3.3}, {"member": "Cl", "note": "Bonds cut: 7 Cu–Cu and 2 Cu–Cl. It had 1 of its 1 ligand already.", "r²SCAN+rVV10": 3.65, "RPBE": 1.62, "rev-vdW-DF2": 2.97}, {"member": "Br", "note": "Bonds cut: 7 Cu–Cu and 2 Cu–Br. It had 1 of its 1 ligand already.", "r²SCAN+rVV10": 3.6, "RPBE": 1.52, "rev-vdW-DF2": 2.94}, {"member": "I", "note": "Bonds cut: 7 Cu–Cu and 4 Cu–I. It had 1 of its 1 ligand already.", "r²SCAN+rVV10": 3.08, "RPBE": 1.02, "rev-vdW-DF2": 2.52}], "agreement": {"margin": 0.03, "all methods": {"on_each_member's_sign": {"agree": 4, "disagree": 0}, "on_each_pair's_order": {"agree": 5, "disagree": 0, "too_close_to_tell": 1}}, "RPBE against r²SCAN+rVV10": {"on_each_member's_sign": {"agree": 4, "disagree": 0}, "on_each_pair's_order": {"agree": 6, "disagree": 0}, "mean_difference": -1.95, "mean_absolute_difference_as_percent_of_the_mean_size": 54.3, "mean_absolute_difference_in_changes_between_members_as_percent_of_their_mean_size": 47.1}, "rev-vdW-DF2 against r²SCAN+rVV10": {"on_each_member's_sign": {"agree": 4, "disagree": 0}, "on_each_pair's_order": {"agree": 5, "disagree": 0, "too_close_to_tell": 1}, "mean_difference": -0.66, "mean_absolute_difference_as_percent_of_the_mean_size": 18.4, "mean_absolute_difference_in_changes_between_members_as_percent_of_their_mean_size": 19.1}}}, {"quantity": "the energy to take off CuX₂(g), in eV", "methods_and_checks": ["r²SCAN+rVV10. Each value is one local removal from the lowest structure that a search found, with ligands from within 5 Å. What stays behind was only relaxed, so a value is an upper bound, and can jump by several eV between members with the atom that was within reach and how well its hole heals. All the methods share those structures, so their agreement doesn't make such a jump a trend in etching. None has been checked against a measurement. RPBE and rev-vdW-DF2 are single points on the r²SCAN+rVV10 structures and lattice, and of those only rev-vdW-DF2 has dispersion. The cell keeps the untreated lattice, so a modified layer can be strained. Energies have no zero-point, thermal or spin–orbit terms, and none is a barrier."], "members": [{"member": "F", "note": "Bonds cut: 7 Cu–Cu and 3 Cu–F. It had 2 of its 2 ligands already. With the rest in its lowest known form it would be 3.59 eV in r²SCAN+rVV10.", "r²SCAN+rVV10": 3.87, "RPBE": 2.03, "rev-vdW-DF2": 3.2}, {"member": "Cl", "note": "Bonds cut: 7 Cu–Cu and 3 Cu–Cl. It had 1 of its 2 ligands, and took 1 from other atoms.", "r²SCAN+rVV10": 3.77, "RPBE": 1.13, "rev-vdW-DF2": 3.07}, {"member": "Br", "note": "Bonds cut: 7 Cu–Cu and 3 Cu–Br. It had 1 of its 2 ligands, and took 1 from other atoms.", "r²SCAN+rVV10": 3.56, "RPBE": 0.74, "rev-vdW-DF2": 2.85}, {"member": "I", "note": "Bonds cut: 6 Cu–Cu and 5 Cu–I. It had 2 of its 2 ligands, but by the net change it left 1 of those behind, and took 1 from other atoms.", "r²SCAN+rVV10": 2.0, "RPBE": -0.23, "rev-vdW-DF2": 1.61}], "agreement": {"margin": 0.03, "all methods": {"on_each_member's_sign": {"agree": 3, "disagree": 1}, "on_each_pair's_order": {"agree": 6, "disagree": 0}}, "RPBE against r²SCAN+rVV10": {"on_each_member's_sign": {"agree": 3, "disagree": 1}, "on_each_pair's_order": {"agree": 6, "disagree": 0}, "mean_difference": -2.38, "mean_absolute_difference_as_percent_of_the_mean_size": 72.2, "mean_absolute_difference_in_changes_between_members_as_percent_of_their_mean_size": 57.6}, "rev-vdW-DF2 against r²SCAN+rVV10": {"on_each_member's_sign": {"agree": 4, "disagree": 0}, "on_each_pair's_order": {"agree": 6, "disagree": 0}, "mean_difference": -0.617, "mean_absolute_difference_as_percent_of_the_mean_size": 18.7, "mean_absolute_difference_in_changes_between_members_as_percent_of_their_mean_size": 17.0}}}]}